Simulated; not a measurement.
{"formula": "K2TeO3", "space_group": "P-3", "property": "elastic stiffness", "method": {"name": "r²SCAN, from the stresses under strains of about 1% with the atoms relaxed, at 0 K", "program": "dft", "known_error": "In our tests of r²SCAN on semiconductors and insulators without moments, the bulk modulus was typically 6% from the measured one (167 crystals), and the shear modulus 4%, mostly too high (57)."}, "notes": ["The constants are the independent ones, in Voigt's notation, with x along a and y in the plane of a and b.", "The first three moduli are a polycrystal's, as Hill's means of Reuss's and Voigt's bounds, and they give the sound speeds and the Debye temperature. The hydrostatic bulk modulus is a single crystal's, in the limit of zero pressure. The minimum conductivity is Cahill's estimate of what vibrations alone would carry in the same solid fully disordered, at high temperature, and isn't the crystal's.", "An elastically stable crystal can still have unstable vibrations.", "The values leave out spin–orbit coupling.", "The remaining notes are on the crystal's structure and ground state.", "The gap in r²SCAN is typically 20 to 30% too narrow, by our tests."], "values": {"bulk_modulus_GPa": 27.4, "shear_modulus_GPa": 14.9, "young_modulus_GPa": 37.9, "poisson_ratio": 0.27, "elastically_stable": true, "elastic_constants_GPa": {"C11": 55.8, "C12": 23.9, "C13": 12.1, "C33": 43.3, "C44": 12.7, "C14": -1.5, "C15": -2.0}, "density_g_per_cm3": 3.49, "hydrostatic_bulk_modulus_GPa": 26.8, "bulk_modulus_bounds_GPa": [26.8, 27.9], "shear_modulus_bounds_GPa": [14.5, 15.4], "universal_anisotropy_index": 0.36, "bulk_over_shear_modulus": 1.83, "young_moduli_along_x_y_z_GPa": [43.4, 43.4, 39.6], "linear_compressibilities_along_x_y_z_per_TPa": [9.88, 9.88, 17.6], "longitudinal_sound_speed_km_per_s": 3.68, "transverse_sound_speed_km_per_s": 2.07, "mean_sound_speed_km_per_s": 2.3, "debye_temperature_K": 252, "minimum_lattice_thermal_conductivity_W_per_m_K": 0.59}, "structure": {"cell": {"a": 6.293, "c": 7.045}, "sites": [["K", "1a", 0, 0, 0], ["K", "1b", 0, 0, 0.5], ["K", "2d", "1/3", "2/3", 0.1211], ["Te", "2d", "1/3", "2/3", 0.6419], ["O", "6g", 0.1058, 0.3792, 0.7635]], "relaxed_in": "r²SCAN", "starting_structure": "a measured one from the Crystallography Open Database"}, "ground_state": {"method": "r²SCAN", "program": "dft", "energy_above_hull_meV_per_atom": 0, "magnetic_order": "none"}, "run_times": {"this_property": ["r²SCAN relaxation in a fixed cell for the elastic constants, 5 runs (12 atoms, 81 k-points): from 8 s (3 steps) to 16 s (5 steps) on 16 vCPUs (AMD EPYC), summing to 64 s."]}}